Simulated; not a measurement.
{"formula": "NbSbSe4", "space_group": "C2/m", "property": "band gap", "method": {"name": "HSE06, without phonons or spin–orbit coupling, but for the values that name the coupling", "program": "dft", "known_error": "In our tests HSE06 closed several narrow gaps, of up to 0.3 eV, and an optical one of 0.75 eV. A zero can also be false where the real crystal has a lower symmetry."}, "notes": ["The calculation keeps the crystal's symmetry, so it could miss a gap that needs orbitals or charges to order, or atoms to pair."], "values": {"band_gap_eV": 0.0, "band_gap_with_spin_orbit_eV": 0.0}, "structure": {"cell": {"a": 13.682, "b": 3.719, "c": 6.792, "beta": 118.24}, "sites": [["Nb", "2a", 0, 0, 0], ["Sb", "2d", 0, 0.5, 0.5], ["Se", "4i", 0.1287, 0, 0.8196], ["Se", "4i", 0.3745, 0, 0.7212]], "relaxed_in": "r²SCAN+rVV10", "starting_structure": "a calculated one from the Alexandria database"}, "ground_state": {"method": "r²SCAN+rVV10", "program": "dft", "energy_above_hull_meV_per_atom": 48, "band_gap_eV": 0.0, "band_gap_with_spin_orbit_eV": 0.0, "magnetic_order": "none"}, "notes_on_the_results": {"notes": ["The valence and conduction bands overlap, by at least 0.57 eV.", "When HSE06 is made self-consistent with spin–orbit coupling, any gap is still under 0.05 eV."]}, "run_times": {"this_property": ["HSE06 single point with band energies (6 atoms, 108 k-points, bands at 7 k-points): 16 s on 16 vCPUs (AMD EPYC).", "HSE06 single point (6 atoms, 108 k-points): 14 s on 16 vCPUs (AMD EPYC).", "HSE06+SOC single point with band energies (6 atoms, 108 k-points, bands at 1 k-point): 2.3 min on 16 vCPUs (AMD EPYC).", "Together these used 45 vCPU-minutes."]}}